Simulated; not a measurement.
{"formula": "WMo3", "space_group": "Fm-3m", "property": "electron–phonon coupling and superconductivity", "method": {"name": "Harmonic phonons and their coupling to the electrons by linear response in r²SCAN, without spin–orbit coupling, and then the isotropic Eliashberg equations, with an assumed μ* of 0.13, the conventional value (arXiv:cond-mat/9604124), which we take at the phonons' root mean square energy", "program": "dft", "known_error": "In our tests on 39 superconductors it gave 0.3 to 5.5 times the measured transition temperature, and typically 1.3 times, on 20 its λ was typically 1.5 times the value inferred from experiment, and a few metals that hardly superconduct, or don't, got transitions of up to 12 K."}, "notes": ["The mesh of phonons stands for a supercell 13 Å wide. The electrons' smearing of 0.4 eV, with which the phonons were calculated, can hide a weak charge-density wave. For the sums over the Fermi surface, the phonons and their coupling were interpolated onto a much denser mesh.", "Spin–orbit coupling is left out, which may matter with W.", "A transition temperature of zero means that none was found down to 0.1 K.", "Our own script gets the gap at 0 K, which is Δ and not 2Δ, from the isotropic transition by Mitrović's fit, the coherence length from that gap, and the penetration depth from λ and the plasma energy, as means over directions for a crystal without defects."], "caution": "Some of these results are doubtful; see the notes after them.", "values": {"electron_phonon_coupling_lambda": 0.36, "lambda_by_the_element_that_moves": {"W": 0.09, "Mo": 0.27}, "three_lowest_branches_share_of_lambda_percent": 24, "most_strongly_coupled_share_of_the_zone_that_gives_half_of_lambda_percent": 40, "superconducting_temperature_K": 0.17, "superconducting_temperature_at_other_mu_star_K": {"0.10": 0.53, "0.16": 0}, "superconducting_temperature_anisotropic_K": 0.26, "superconducting_temperature_by_mcmillans_formula_K": 0.19, "superconducting_temperature_by_allen_and_dynes_formula_K": 0.19, "superconducting_gap_meV": 0.026, "london_penetration_depth_nm": 31, "coherence_length_nm": 4900, "sommerfeld_coefficient_with_phonon_enhancement_mJ_per_K2_per_mol_of_formula_units": 6.4, "states_of_both_spins_at_fermi_level_per_eV_per_atom": 0.5, "plasma_energy_eV": 7.5, "root_mean_square_fermi_speed_1e6_m_per_s": 0.83, "coupling_weighted_logarithmic_mean_phonon_energy_meV": 22, "coupling_weighted_root_mean_square_phonon_energy_meV": 24, "lambda_times_mean_square_phonon_energy_meV2": 200, "phonon_energy_below_which_half_of_lambda_lies_meV": 23, "highest_phonon_energy_meV": 33}, "structure": {"cell": {"a": 6.311}, "sites": [["W", "4a", 0, 0, 0], ["Mo", "4b", 0.5, 0.5, 0.5], ["Mo", "8c", 0.25, 0.25, 0.25]], "relaxed_in": "r²SCAN", "starting_structure": "a calculated one from the Open Quantum Materials Database"}, "ground_state": {"method": "r²SCAN", "program": "dft", "energy_above_hull_meV_per_atom": 1, "magnetic_order": "none"}, "notes_on_the_results": {"notes": ["The density of states is averaged over much less than 0.1 eV, and a mean over that range differs from it.", "The anisotropic transition temperature is from equations that let the gap vary over the Fermi surface, and follow the density of states away from the Fermi level. At a quarter of that temperature, the middle 90% of the states at the Fermi level have gaps of 0.017 to 0.051 meV, a spread of 95% of their mean. With a transition under 1 K, that spread is unsure, and isn't among the values.", "With an eighth of the points on the mesh for the Fermi surface, λ comes out 11% lower, and the transition 0.2 K lower. That is usually mostly the coarser mesh's own error, and no error bar. The full mesh's density of states is within 3% of the converged one. The phonons' own mesh wasn't refined. The phonons were calculated directly at none of the wavevectors that would double the primitive cell, so an instability there could be missed."]}, "run_times": {"this_property": ["r²SCAN single point (4 atoms, 5×5×5 k-mesh): 4 s on 4 vCPUs (AMD EPYC).", "r²SCAN relaxation, 2 runs (4 atoms, 4 steps): 6 s (9×9×9 k-mesh) and 11 s (15×15×15 k-mesh) on 4 vCPUs (AMD EPYC).", "r²SCAN DFPT electron–phonon coupling with its ground state, Boltzmann resistivity and Eliashberg equations (4 atoms, 9×9×9 k-mesh, 3×3×3 q-mesh, 22×22×22 fine k- and q-mesh): 12 min on 16 vCPUs (AMD EPYC).", "Together these used 3.2 vCPU-hours."]}}